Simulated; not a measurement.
{"formula": "Ba2AgInO4", "space_group": "P4/mmm", "property": "lattice thermal conductivity", "of": {"temperature_K": 300}, "method": {"name": "harmonic phonons by finite displacements in r²SCAN", "program": "Our DFT code for the forces and phonopy 4.13 for the interpolation, with our own scripts for the force constants and sums", "known_error": "In our tests of r²SCAN, 11 of 136 crystals with a measured structure had an imaginary mode, and in 7 crystals whose lowest mode was at 20i to 73i cm⁻¹, VASP's lay within 9 cm⁻¹ of it."}, "notes": ["The remaining notes are on the crystal's structure and ground state.", "r²SCAN puts Cu's and Ag's filled d levels too high, so such a compound's gap is typically 0.8 to 1.5 eV too narrow, and can close."], "caution": "Some of these results are doubtful; see the notes after them.", "values": {"conductivity_W_per_m_K": null}, "structure": {"cell": {"a": 4.161, "c": 8.592}, "sites": [["Ag", "1a", 0, 0, 0], ["Ba", "2h", 0.5, 0.5, 0.2795], ["In", "1b", 0, 0, 0.5], ["O", "2e", 0, 0.5, 0.5], ["O", "2g", 0, 0, 0.2347]], "relaxed_in": "r²SCAN", "starting_structure": "a calculated one, made by putting other elements into a structure from the Materials Project or the Crystallography Open Database and relaxing it with the learned potential PET-OMat"}, "ground_state": {"method": "r²SCAN", "program": "our DFT code", "energy_above_hull_meV_per_atom": 14, "magnetic_order": "none"}, "notes_on_the_results": {"notes": ["No conductivity was calculated, since the Boltzmann equation needs every phonon to be real.", "There are imaginary modes at 2 of the 7 wavevectors that were calculated. The lowest calculated mode is 40i cm⁻¹ at M. It has 100% of its kinetic energy on O, and moves the atoms mostly perpendicular to c. O moves furthest. So the crystal would distort at 0 K, unless zero-point motion prevents it. Heat can make such a structure stable, which harmonic phonons can't show."]}, "run_times": {"this_property": ["Our DFT code, r²SCAN single point, 11 runs (8 atoms, 144 k-points): 12 to 21 s each on 4 vCPUs (AMD EPYC), summing to 3.4 min.", "Our DFT code, r²SCAN single point, 27 runs: from 7 s (16 atoms, 72 k-points) to 28 s (32 atoms, 36 k-points) on 16 vCPUs (AMD EPYC), summing to 7.2 min.", "Our DFT code, r²SCAN DFPT permittivity and Born charges with their ground state (8 atoms, 100 k-points, further k-points of its own for the field's response): 24 s on 4 vCPUs (AMD EPYC).", "phonopy, phonon spectrum and thermal properties from given force constants (8 atoms): 2 s on 4 vCPUs (AMD EPYC).", "phonopy, phonon density of states from given force constants (8 atoms): 2 s on 4 vCPUs (AMD EPYC).", "Together these used 2.2 vCPU-hours."]}}